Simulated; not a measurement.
{"formula": "C6H8Ag5N3O11S2", "space_group": "C2/m", "property": "refractive index and optical absorption", "method": {"name": "r²SCAN+rVV10 by independent particles, moved to HSE06's gap, without excitons, local fields, phonons or spin–orbit coupling", "program": "dft", "known_error": "In our tests on 54 crystals with direct gaps over 1.2 eV, it missed the refractive index measured below the gap by 3% on average, while Abbe numbers were about a quarter too high, and absorption near the edge was often only half the measured."}, "notes": ["Local fields, which are strong in a molecule or a molecular ion, would lower the index most along its bonds, and can halve the birefringence, though they hardly changed a carbonate's.", "The onsets share the error of HSE06's gap. In our tests on 80 compounds of Cu or Ag, HSE06 missed the measured gap by 0.35 eV on average, and was usually too narrow.", "Coordinates of k are in the reciprocal axes of the conventional cell.", "The remaining notes are on the crystal's structure and ground state.", "r²SCAN+rVV10 puts Cu's and Ag's filled d levels too high, so such a compound's gap is typically 0.6 to 1.1 eV too narrow, and can close."], "caution": "The crystal's structure or ground state is in some doubt; see the notes after the results.", "structure": {"cell": {"a": 11.501, "b": 22.507, "c": 5.807, "beta": 91.4}, "sites": [["Ag", "4i", 0.234, 0, 0.0644], ["Ag", "8j", 0.1335, 0.2619, 0.345], ["Ag", "8j", 0.2027, 0.3669, 0.8242], ["C", "4g", 0, 0.1412, 0], ["C", "4g", 0, 0.2648, 0], ["C", "8j", 0.0802, 0.171, 0.8688], ["C", "8j", 0.0867, 0.2346, 0.8702], ["O", "4h", 0, 0.3403, 0.5], ["O", "8j", 0.0614, 0.4244, 0.6444], ["O", "8j", 0.1331, 0.0682, 0.7059], ["O", "8j", 0.1535, 0.1538, 0.4532], ["O", "8j", 0.1654, 0.2634, 0.7602], ["O", "8j", 0.2084, 0.3617, 0.2289], ["N", "4h", 0, 0.3955, 0.5], ["N", "4i", 0.0945, 0, 0.2905], ["N", "4i", 0.3704, 0, 0.8274], ["H", "4g", 0, 0.0932, 0], ["H", "4g", 0, 0.3132, 0], ["H", "4i", 0.0136, 0, 0.2164], ["H", "4i", 0.3314, 0, 0.6682], ["H", "8j", 0.0761, 0.464, 0.1704], ["H", "8j", 0.0984, 0.0358, 0.3983], ["S", "8j", 0.1693, 0.13, 0.6891]], "relaxed_in": "r²SCAN+rVV10", "starting_structure": "a measured one from the Crystallography Open Database"}, "values": {"refractive_index_at_long_wavelengths": 1.91, "electronic_permittivity": 3.64, "refractive_index_at_589_nm": 1.97, "refractive_index_at_589_nm_by_polarisation": {"at 42° from c": 1.88, "at 41° from a": 2.01, "along b": 2.01}, "birefringence_at_long_wavelengths": 0.108, "birefringence_at_589_nm": 0.132, "abbe_number": 19, "onset_of_direct_absorption_at_1_per_μm_eV": 3.42, "onset_above_band_gap_eV": 0.06, "onset_of_direct_absorption_at_10_per_μm_eV": 4.43, "direct_absorption_at_589_nm_per_μm": 0, "efficiency_of_an_ideal_solar_cell_0.5_μm_thick_by_direct_absorption_percent": 1.5}, "ground_state": {"method": "r²SCAN+rVV10", "program": "dft", "energy_above_hull_meV_per_atom": 346, "magnetic_order": "none"}, "notes_on_the_results": {"notes": ["Every transition is moved up by 0.99 eV, which makes the least direct gap 3.41 eV, as in HSE06. The band gap in HSE06 is 3.36 eV, and without phonons nothing is absorbed between the two.", "The transition across r²SCAN+rVV10's least direct gap, at a point near k = (0.26, 0, −0.07), is weak: its Kane energy 2|p|²/m is 0.11 eV, as a mean over polarisations. The first transition at that point whose mean Kane energy is 1 eV or more lies 1.16 eV higher.", "Some polarisation reaches 1 per μm at 3.41 eV, and at 3.50 eV all of them do, a spread of 0.09 eV. The first polarisation lies along b and the last at 7° from a, 90° apart.", "Up to 10 eV, the mean ε₂, smoothed by 0.1 eV, has peaks of 0.71 at 3.7 eV, 4.4 at 4.9 eV and 2.6 at 6.9 eV.", "The remaining notes are on the crystal's structure and ground state.", "Its volume ends 6% smaller than in the measured structure from which it began.", "The crystal's strongest bonds, judged by their lengths, formed layers before its relaxation, and now form a three-dimensional network."]}, "run_times": {"this_property": ["HSE06 single point with band energies (70 atoms, 12 k-points, bands at 6 k-points): 47 s on 32 vCPUs (AMD EPYC).", "r²SCAN+rVV10 single point with independent-particle optics (70 atoms, 24 k-points, 12-point k-mesh for the optics, 396 bands, k·p interpolation between the k-points): 69 s on 16 vCPUs (AMD EPYC).", "r²SCAN+rVV10 single point with independent-particle optics (70 atoms, 24 k-points, 1 k-point for the optics, 92 empty bands): 48 s on 16 vCPUs (AMD EPYC).", "Together these used 56 vCPU-minutes."]}}